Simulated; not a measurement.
{"material": "amorphous C₅₅H₄₅ at 2.090 g/cm³", "family": "covalent amorphous films", "design": {"base": "C", "second": "H", "second_percent": 45, "third": null, "third_percent": 0, "fourth": null, "fourth_percent": 0, "packing": 88}, "nominal_atomic_percent": {"C": 55.0, "H": 45.0}, "method": "Learned potentials (NEPs) cooled 6 melts of about 147 atoms (starting temperature 4000 K) at 8.8 to 140 K/ps, at the design's density. Of several coolings of each, the amorphous one of lowest energy was annealed by the learned potential PET-MAD. The amorphous ones were 6 from NEP89. r²SCAN+rVV10 then relaxed each glass's atoms at 0 K. Springs hindered gas molecules from forming while it was hot, and where there is Si they also hinder any O from bonding to C or H. The density is an input. So fast a quench leaves far more dangling bonds than a real film has, and the composition may really crystallise or unmix. VASP then calculated the cells in r²SCAN+rVV10 at one k-point, without spin. A cell counts as relaxed if no force is over 0.15 eV/Å. A learned potential proposes how the ions follow a strain or a field, and directions in which it slides are pinned. That can leave one cell's modulus a fifth too high. The moduli are Voigt's averages, an upper bound. Neighbours are counted within 0.4 Å of the sum of their covalent radii but not across four-membered rings, and their means are over the atoms other than hydrogen. The mean bond length averages each kind of bond's median, and leaves out bonds to hydrogen. The formation energy is from the elements' crystals and molecules, whose runs had their own cutoff and k-meshes, with no correction. The electrons' responses are plain r²SCAN's. The spectrum is of independent electrons on a finer mesh, with the empty bands raised by HSE06's shift. The index is at 633 nm, from ε∞ in a finite field, with that spectrum's dispersion. A defect's absorption can pull a cell's index below √ε∞.", "check_against_measurements": {"summary": "Against measurements on deposited films, at their measured densities, this method's mean error, and its root-mean-square error in a change, were: Young's modulus 15% high and 31% (9 cases, and 4 with no value); index 31% high and 76% (10 cases, and 7 with no value); dielectric constant κ 4% low and 23% (13 cases, and 1 with no value). Over amorphous materials of all sorts, they were 1% high and 2% for 50 bond lengths, and 1% high and 13% for 53 coordination numbers. The index did no better than predicting no change. No formation energy or thermal conductivity was compared.", "properties": {"Young's modulus": {"bar": "missed, with an error in a change of 31%, against a bar of 22% and 143% for predicting no change", "least_change_taken_as_resolved": "37%"}, "dielectric constant κ": {"bar": "missed, with an error in a change of 23%, against a bar of 15% and 40% for predicting no change", "least_change_taken_as_resolved": "27%"}, "mean bond length": {"bar": "missed, with an error in a change of 2.7% among films, against a bar of 2% and 22% for predicting no change", "least_change_taken_as_resolved": "4%"}, "mean coordination number": {"bar": "missed, with an error in a change of 13% (15% among films), against a bar of 10% and 69% for predicting no change", "least_change_taken_as_resolved": "17%"}}, "failed": {"refractive index": "an error in a change of 76%, against a bar of 3.5% and 18% for predicting no change"}}, "density_g_per_cm3": {"mean": 2.09, "standard_error": 0.0, "cells": 6}, "youngs_modulus_gpa": {"mean": 212.968, "standard_error": 5.798, "cells": 6}, "mean_coordination": {"mean": 3.529, "standard_error": 0.007, "cells": 6}, "mean_bond_length_angstrom": {"mean": 1.489, "standard_error": 0.004, "cells": 6}, "formation_energy_ev_per_atom": {"mean": 0.162, "standard_error": 0.009, "cells": 6}, "pressure_gpa": {"mean": 16.333, "standard_error": 0.805, "cells": 6}, "reuss_lower_bound_on_youngs_modulus_gpa": 193.262, "neighbours": {"C": {"C": {"number": 2.711, "median_distance_angstrom": 1.489}, "H": {"number": 0.818, "median_distance_angstrom": 1.082}}, "H": {"C": {"number": 1.0, "median_distance_angstrom": 1.082}}}, "notes_on_the_results": {"remarks": ["Cell 1 gave no response to a field. The electrons didn't reach self-consistency.", "Cell 2 gave no response to a field. Its ε∞ was very uneven or far too large, as a level in the gap can make it, and is left out.", "Cell 3 gave no response to a field. Its ε∞ was very uneven or far too large, as a level in the gap can make it, and is left out.", "HSE06's highest filled and lowest empty levels at Γ, which may be a defect's, lie 0.96, 1.60, 0.57, 2.04 eV apart in the cells. It puts the six levels on each side of the gap 0.73 eV further apart, on average, than r²SCAN does."]}, "run_times": ["melt and quenches on learned NEPs in LAMMPS, and an anneal on PET-MAD-S 1.6, 6 runs (146 to 147 atoms): 6,718 to 10,840 s each on 4 vCPUs (AMD EPYC, Intel Xeon).", "r²SCAN+rVV10 relaxation in VASP, 6 runs (146 to 147 atoms): 303 to 1,554 s each on 16 vCPUs (AMD EPYC, Intel Xeon).", "r²SCAN response to a field in VASP, with no result: 2,896 s on 16 vCPUs (AMD EPYC).", "r²SCAN+rVV10 elastic constants in VASP, 6 runs (146 to 147 atoms): 657 to 974 s each on 16 vCPUs (AMD EPYC).", "HSE06 levels in VASP, 4 runs (146 to 147 atoms): 58 to 349 s each on 16 vCPUs (AMD EPYC, Intel Xeon).", "r²SCAN optical spectrum in VASP, 4 runs (146 to 147 atoms): 245 to 394 s each on 16 vCPUs (AMD EPYC, Intel Xeon).", "r²SCAN response to a field in VASP, 3 runs (146 to 147 atoms): 800 to 2,838 s each on 16 vCPUs (AMD EPYC).", "a step, with no result: 2,430 s on 16 vCPUs (Intel Xeon).", "r²SCAN+rVV10 force constants in VASP, 3 runs (146 to 147 atoms): 452 to 676 s each on 16 vCPUs (AMD EPYC)."]}